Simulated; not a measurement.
{"formula": "HgIn2Se4", "space_group": "I-4", "property": "orbital make-up of the electronic states", "method": {"name": "r²SCAN+rVV10, with Löwdin's projections of the states", "program": "our DFT code", "known_error": "In our tests on 61 crystals, our DFT code and VASP agreed within 0.05 eV on a centre and 1 point on a share nine times in ten, but another choice of orbitals often changes a share by 10 to 60% of itself, and typically moves a centre by 0.1 eV, or by 0.3 for an early metal's d and 0.7 for a metal's p."}, "notes": ["Our DFT code projects the states on free atoms' orbitals, made orthogonal by Löwdin's method, and our own script averages over energy, so counts and shares are approximate.", "A shell's centre is the mean energy of the middle 80% of its filled states, over all its element's atoms, and its marks are the means around their 10% and 90% points. Its count includes its share of the bonds, so a formally empty shell has one too.", "Energies are from the valence-band top, and states are counted down to −17 eV. A shell may have gaps between its marks, so its centre is a mean and needn't be a level. Weight in a distant band can pull a mark far out, and the centre too.", "The shares of the highest filled and the lowest empty state are means over any states that are degenerate with them. Those within 0.3 eV can differ, since a flatter band nearby can outweigh that state.", "The rest of the states lies in shells that aren't named, such as most elements' outer s, or in no orbital, as between the atoms. Most metals' empty p shells aren't projected on, so their neighbours' counts and shares take in part of that weight.", "These states are calculated without spin–orbit coupling, which would split Hg 5d, In 5p and Se 4p.", "The remaining notes are on the crystal's structure and ground state.", "Without spin–orbit coupling, a narrow gap in r²SCAN+rVV10 of a compound of Sb, Te, Hg or Tl can be too wide as well as too narrow.", "With spin–orbit coupling a gap in r²SCAN+rVV10 is usually too narrow, so it needn't be nearer the real one than the gap without."], "values": {"filled_shells": {"Hg 5d": {"electrons_per_atom": 10.0, "centre_eV": -6.34, "lower_mark_eV": -6.6, "upper_mark_eV": -5.1}, "In 5s": {"electrons_per_atom": 1.0, "centre_eV": -5.85, "lower_mark_eV": -12.5, "upper_mark_eV": -3.6}, "In 5p": {"electrons_per_atom": 1.6, "centre_eV": null, "lower_mark_eV": null, "upper_mark_eV": -1.3}, "Se 4p": {"electrons_per_atom": 4.6, "centre_eV": -2.16, "lower_mark_eV": -5.2, "upper_mark_eV": -0.6}}, "shares_within_0.3_eV_of_the_valence_band_top_percent": {"Se 4p": 90, "Hg 5d": 3, "In 5p": 2, "the rest": 4}, "shares_within_0.3_eV_of_the_conduction_band_bottom_percent": {"Se 4p": 37, "In 5s": 27, "In 5p": 1, "the rest": 34}, "shares_of_the_highest_filled_state_percent": {"Se 4p": 92, "Hg 5d": 4, "In 5p": 1, "the rest": 3}, "shares_of_the_lowest_empty_state_percent": {"Se 4p": 32, "In 5s": 30, "the rest": 38}}, "structure": {"cell": {"a": 5.877, "c": 11.575}, "sites": [["Hg", "2a", 0, 0, 0], ["In", "2b", 0, 0, 0.5], ["In", "2c", 0, 0.5, 0.25], ["Se", "8g", 0.2217, 0.2674, 0.639]], "relaxed_in": "r²SCAN+rVV10", "starting_structure": "a measured one from the Crystallography Open Database"}, "ground_state": {"method": "r²SCAN+rVV10", "program": "our DFT code", "energy_above_hull_meV_per_atom": 0, "magnetic_order": "none"}, "notes_on_the_results": {"notes": ["Part of In 5p lies far down, among the s bands, which pull its lower mark down to −12.5 eV, and can pull its centre too, which comes out at −5.05 eV, so neither is given as a value."]}, "run_times": {"this_property": ["Our DFT code, r²SCAN+rVV10 single point with density of states (7 atoms, 6×6×6 k-mesh, 11×11×11 k-mesh for the density of states): 24 s on 16 vCPUs (AMD EPYC)."]}}